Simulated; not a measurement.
{"formula": "Rb2CeU3O12", "space_group": "R-3m", "property": "refractive index and optical absorption", "method": {"name": "r²SCAN by independent particles, moved to HSE06's gap, without excitons, local fields, phonons or spin–orbit coupling", "program": "dft", "known_error": "In our tests on 54 crystals with direct gaps over 1.2 eV, it missed the refractive index measured below the gap by 3% on average, while Abbe numbers were about a quarter too high, and absorption near the edge was often only half the measured."}, "notes": ["The onsets share the error of HSE06's gap. In our three tests on gaps that end in an empty f level, HSE06 without spin–orbit coupling lay 0 to 1.1 eV above the measured optical gap.", "Coordinates of k are in the reciprocal axes of the conventional cell.", "The remaining notes are on the crystal's structure and ground state.", "Where empty 5f levels set the gap, that in r²SCAN can be far narrower than a hybrid functional's, and we haven't tested it against measurement.", "With spin–orbit coupling a gap in r²SCAN is usually too narrow, so it needn't be nearer the real one than the gap without."], "caution": "Some of these results are doubtful; see the notes after them.", "values": {"refractive_index_at_long_wavelengths": 1.97, "electronic_permittivity": 3.87, "refractive_index_at_589_nm": 2.04, "refractive_index_at_589_nm_by_polarisation": {"across c": 2.03, "along c": 2.06}, "birefringence_at_long_wavelengths": 0.028, "birefringence_at_589_nm": 0.025, "abbe_number": 18, "onset_of_direct_absorption_at_1_per_μm_eV": 3.87, "onset_above_band_gap_eV": 0.31, "onset_of_direct_absorption_at_10_per_μm_eV": 4.03, "direct_absorption_at_589_nm_per_μm": 0, "efficiency_of_an_ideal_solar_cell_0.5_μm_thick_by_direct_absorption_percent": 0.1}, "structure": {"cell": {"a": 8.016, "c": 19.147}, "sites": [["Rb", "6c", 0, 0, 0.3435], ["Ce", "3a", 0, 0, 0], ["U", "9d", 0.5, 0, 0.5], ["O", "18h", 0.1228, 0.8772, 0.1866], ["O", "18h", 0.1351, 0.8649, 0.9356]], "relaxed_in": "r²SCAN", "starting_structure": "a calculated one from the Alexandria database"}, "ground_state": {"method": "r²SCAN", "program": "dft", "energy_above_hull_meV_per_atom": 65, "magnetic_order": "none"}, "notes_on_the_results": {"notes": ["Every transition is moved up by 1.53 eV, which makes the least direct gap 3.63 eV, as in HSE06. The band gap in HSE06 is 3.56 eV, and without phonons nothing is absorbed between the two.", "The transition across r²SCAN's least direct gap, at the zone-boundary point k = (0.5, 0, 0.5), is forbidden or nearly so: its Kane energy 2|p|²/m is under 0.01 eV. The first transition at that point whose mean Kane energy is 1 eV or more lies 1.23 eV higher.", "The polarisations' onsets lie close together: their spread, from where one reaches 1 per μm to where all do, is 0.02 eV.", "Up to 11 eV, the mean ε₂, smoothed by 0.1 eV, has peaks of 4.6 at 4.8 eV, 3.7 at 7.2 eV and 3.8 at 8.4 eV.", "With an empty 5f shell, the real absorption can begin far under HSE06's gap. UO₃'s begins about 1 eV under it (Wei et al., Chem. Sci. 16, 6744, 2025), and uranyl salts absorb from 2.5 eV (Skrodzki et al., Sci. Rep. 8, 11629, 2018), though our HSE06 gives UO₂F₂ a gap of 5.0 eV. If p, d or f levels of uranium form a band edge, spin–orbit coupling mixes them, which can brighten a weak or forbidden transition, though not one that parity forbids. r²SCAN misplaces the f levels of Ce and uranium, so the transitions from or to them are unreliable.", "Spin–orbit coupling, which is left out, narrows the least direct gap by 0.40 eV, and may move the onsets by as much. A solar cell's efficiency could be far from this one."]}, "run_times": {"this_property": ["HSE06 single point with band energies (18 atoms, 3×3×3 k-mesh, bands at 3 k-points): 56 s on 16 vCPUs (AMD EPYC).", "r²SCAN single point with independent-particle optics (18 atoms, 4×4×4 k-mesh, 189 bands, k·p interpolation between the k-points): 84 s on 4 vCPUs (Intel Xeon).", "r²SCAN single point with independent-particle optics (18 atoms, 4×4×4 k-mesh, 1 k-point for the optics, 77 empty bands): 33 s on 4 vCPUs (Intel Xeon).", "Together these used 23 vCPU-minutes."]}}